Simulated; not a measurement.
{"formula": "MnCr3P6Te2O24", "space_group": "P1", "property": "magnetic ground state among collinear orders", "method": {"name": "r²SCAN+U (U = 1.7 eV on Mn and 1 eV on Cr)", "program": "dft", "known_error": "On oxides and halides with a U in our tests, it told rightly whether a magnet has a net moment or is an antiferromagnet in 158 of 184, missed measured ordered moments by 0.3 μB on average, and gave an order to 10 of 11 that really have none. Its competing phases and elements may have used any of our builds. Put on one zero, their energies agreed within 0.13 meV per atom in nine of ten, but about one magnetic run in fifty ended in another state."}, "notes": ["The moments are spins alone, and a site's is that within a sphere whose radius is about 0.4 of its atom's shortest bond.", "A label such as Cr1 counts that element's sites, in the structure's order.", "The values with spin–orbit coupling rest on a further run, with no atom moved and the spins started along c. All the others leave it out.", "In our tests on oxides, the gap in r²SCAN with a U missed measured ones by 0.5 eV on average, and was about as often too wide as too narrow.", "With spin–orbit coupling a gap in r²SCAN+U is usually too narrow, so it needn't be nearer the real one than the gap without."], "caution": "Some of these results are doubtful; see the notes after them.", "structure": {"cell": {"a": 8.463, "b": 8.497, "c": 8.674, "alpha": 61.34, "beta": 61.86, "gamma": 60.42}, "sites": [["Mn", "1a", 0, 0, 0], ["Cr", "1a", 0.2022, 0.1815, 0.4405], ["Cr", "1a", 0.4971, 0.4735, 0.5397], ["Cr", "1a", 0.7137, 0.6796, 0.9189], ["P", "1a", 0.1033, 0.7712, 0.7533], ["P", "1a", 0.3056, 0.5738, 0.25], ["P", "1a", 0.4091, 0.0682, 0.7367], ["P", "1a", 0.5849, 0.8713, 0.2386], ["P", "1a", 0.8086, 0.3757, 0.7366], ["P", "1a", 0.8716, 0.2917, 0.2515], ["Te", "1a", 0.345, 0.3372, 0.9645], ["Te", "1a", 0.8686, 0.846, 0.4333], ["O", "1a", 0.012, 0.3276, 0.6037], ["O", "1a", 0.0223, 0.2835, 0.305], ["O", "1a", 0.0532, 0.7726, 0.943], ["O", "1a", 0.0958, 0.7381, 0.2473], ["O", "1a", 0.1449, 0.9416, 0.592], ["O", "1a", 0.2564, 0.0166, 0.9102], ["O", "1a", 0.291, 0.4034, 0.2423], ["O", "1a", 0.3012, 0.5876, 0.7427], ["O", "1a", 0.3052, 0.5462, 0.4357], ["O", "1a", 0.3901, 0.112, 0.5539], ["O", "1a", 0.4053, 0.0548, 0.2394], ["O", "1a", 0.4071, 0.257, 0.7425], ["O", "1a", 0.4595, 0.6378, 0.0833], ["O", "1a", 0.5541, 0.703, 0.4058], ["O", "1a", 0.6103, 0.9228, 0.7364], ["O", "1a", 0.6646, 0.8416, 0.0554], ["O", "1a", 0.6681, 0.3715, 0.6752], ["O", "1a", 0.6746, 0.3157, 0.3906], ["O", "1a", 0.74, 0.9145, 0.2589], ["O", "1a", 0.7484, 0.5814, 0.7342], ["O", "1a", 0.7898, 0.2378, 0.9316], ["O", "1a", 0.8713, 0.4327, 0.0599], ["O", "1a", 0.9364, 0.0771, 0.2498], ["O", "1a", 0.9596, 0.725, 0.7359]], "relaxed_in": "r²SCAN+U (U = 1.7 eV on Mn and 1 eV on Cr)", "starting_structure": "a calculated one from the Materials Project"}, "values": {"magnetic_order": "ferrimagnetic", "kind_of_order_is_decided_in_this_method": false, "net_moment_μB_per_formula_unit": 7.0, "magnetisation_T": 0.18, "site_moments_μB": {"Mn": 4.02, "Cr1": 2.39, "Cr2": 2.33, "Cr3": -2.45, "Te1": -0.17, "O17": -0.06}, "with_spin_orbit": {"sizes_of_spin_moments_μB": {"Mn": 4.02, "Cr": {"from": 2.32, "to": 2.45}, "Te": {"from": 0.0, "to": 0.17}}, "net_spin_moment_μB_per_formula_unit": 7.01}, "without_it_on_the_same_k_points": {"sizes_of_spin_moments_μB": {"Mn": 4.02, "Cr": {"from": 2.33, "to": 2.45}, "Te": {"from": 0.0, "to": 0.17}}, "net_spin_moment_μB_per_formula_unit": 7.0}, "list_of_orders": [{"order": "the ground state's order (spins opposed in none of the Cr1–Mn pairs at 4.06 Å, all of the Cr2–Cr3 pairs at 4.50 Å and none of the Cr1–Cr2 pairs at 4.83 Å)", "energy_meV_per_magnetic_atom": -1.0}, {"order": "parallel spins", "energy_meV_per_magnetic_atom": 0}, {"order": "spins opposed in all of the Cr1–Mn pairs at 4.06 Å, all of the Cr2–Cr3 pairs at 4.50 Å and none of the Cr1–Cr2 pairs at 4.83 Å", "energy_meV_per_magnetic_atom": 2.9}, {"order": "Cr opposed to Mn (spins opposed in all of the Cr1–Mn pairs at 4.06 Å, none of the Cr2–Cr3 pairs at 4.50 Å and none of the Cr1–Cr2 pairs at 4.83 Å)", "energy_meV_per_magnetic_atom": 3.9}]}, "ground_state": {"method": "r²SCAN+U", "program": "dft", "energy_above_hull_meV_per_atom": 95}, "notes_on_the_results": {"notes": ["By their coarse meshes of k-points, the list's energies can be several meV off.", "The crystal's relaxation began in space group R3 with 36 atoms in the primitive cell, and didn't keep that symmetry.", "The magnetic order is undecided, since the orders that were compared may have ended in different structures or states. The values are for the one that ends lowest. Spins are parallel out to 4.06 Å, and opposed in all of the Cr2–Cr3 pairs at 4.50 Å and in none of the Cr1–Cr2 pairs at 4.83 Å.", "This is the lowest state found from 53 collinear starts. The list's distances and energies, per Mn or Cr atom, are from rougher runs with fewer k-points, on one structure close to the final one. With the two compared states relaxed and with the full k-points, this state lies 1.0 meV per Mn or Cr atom below parallel spins. The list leaves out further states.", "The ground state's band edges weren't searched for again with spin–orbit coupling, so its gap with that may be too wide."]}}